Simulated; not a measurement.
{"formula": "La3Cu3Sb4", "space_group": "I-43d", "property": "point defect", "of": {"defect": "Mg on Cu's site"}, "method": {"name": "HSE06 supercell at one k-point, with the atoms held where r²SCAN left them after a search in PBEsol, and corrected for its size", "program": "VASP 6.6.1, with our DFT code for the band gap and the permittivities, and pydefect 0.10.1 for the correction"}, "notes": ["Only the nearest neighbours are listed, so longer bonds may be left out.", "A shallow level's depth isn't the hybrid's own, since the model takes its mass and permittivity from the study in r²SCAN."], "caution": "Some of these results are doubtful; see the notes after them.", "values": {"host_band_gap_eV": 0.54, "stable_charges": [1, 0], "transition_levels": [{"charges": "+1/0", "above_valence_band_eV": 0.54, "below_conduction_band_eV": 0.0, "kind": "shallow donor"}]}, "structure": {"cell": {"a": 9.888}, "sites": [["La", "12a", 0.375, 0, 0.25], ["Cu", "12b", 0.875, 0, 0.25], ["Sb", "16c", 0.0779, 0.0779, 0.0779]], "relaxed_in": "r²SCAN", "starting_structure": "a calculated one from the Materials Project"}, "ground_state": {"method": "r²SCAN", "program": "our DFT code", "energy_above_hull_meV_per_atom": 0, "magnetic_order": "none"}, "notes_on_the_results": {"notes": ["Charges from +1 to −1 were calculated, in a supercell of 60 atoms whose images lie 9.9 Å apart. There, at one mean-value k-point, away from Γ, VASP relaxed ten defect structures with PBEsol, and then, with r²SCAN, the best at each charge that the defect held. A relaxation stops, often at its first step in the second functional, once it is predicted to gain under 4 meV more in the first or 8 meV in the second, and that gain is counted. One that runs out of steps may have up to 50 meV left. The size correction (after Kumagai and Oba) uses a static permittivity of 25, from our DFT code's perturbation theory with r²SCAN. That functional gives this crystal a direct gap of only 0.43 eV, so the permittivity is a rough one, from a coarse k-mesh that avoids the points of high symmetry.", "VASP then ran HSE06 on two of the defect's structures and on the perfect cell, with the atoms held. Those are the states that were stable in r²SCAN or might become so, and the hybrid hasn't tested any other charge. The valence-band top is the perfect cell's highest level, moved by r²SCAN's step from its k-point to the true top, and the gap of 0.5 eV is HSE06's by our DFT code. These values leave out spin–orbit coupling, which narrows the ground state's gap by 0.10 eV.", "As the Fermi level rises through the gap, the defect's charge goes from +1 to 0. (+1/0) is shallow: no deeper state of its electron was found, and a hydrogen-like model with a calculated band mass of 0.29 free-electron masses binds it by under 0.01 eV. No negative state was found to be stable in the gap.", "Counting from the valence-band top, the study from r²SCAN's energies, in the same gap, has (+1/0) shallow, under 0.01 eV from the conduction-band bottom by a hydrogen-like model.", "At a charge of +1, it has 4 Sb at 2.80 Å and 4 La at 3.15 Å, where Cu had 4 Sb at 2.74 Å and 4 La at 3.03 Å.", "In HSE06 some of the charge is in a band at a charge of 0, so that state is left out.", "Much of the conduction-band bottom lies on La, whose 4f levels r²SCAN misplaces, so the defect's levels are less sure than usual. At a charge of −1 the extra electrons spread widely from each of the search's usual starting structures that settled in PBEsol, whose conduction band lies too low. So four distorted starting structures were relaxed again at a k-point where that band lies 0.36 eV higher. None gave a settled structure with those electrons localised in the gap. A DX centre isn't ruled out.", "These further numbers aren't settled. A state at a charge of 0 isn't counted, since some of the charge is in a band. If it is counted, then by HSE06's own states, at +1 and 0, (+1/0) lies 0.40 eV inside the conduction band. The energy of so spread an electron depends on the cell. At its one k-point, the perfect crystal's lowest empty level lies 0.61 eV above the conduction-band bottom, and the electron gains up to 0.09 eV by exchange with itself.", "The remaining notes are on the crystal's structure and ground state.", "The ground state's band edges weren't searched for again with spin–orbit coupling, so its gap with that may be too wide.", "In r²SCAN, a gap as narrow as this crystal's is often half the real one, or less."], "on_the_method": {"known_error": "Twenty donors' levels were 0.13 eV from measured ones on average, but the eight deeper than 0.1 eV were 0.3 off and the worst 1.2."}}, "run_times": {"this_property": ["Our DFT code, r²SCAN single point (20 atoms, 3×3×3 k-mesh): 12 s on 4 vCPUs (Intel Xeon 6975P-C).", "Our DFT code, HSE06 single point with band energies (20 atoms, 32 k-points, bands at 1 k-point): 5.2 min on 16 vCPUs (Intel Xeon).", "Our DFT code, r²SCAN single point with band energies (20 atoms, 4×4×4 k-mesh, bands at 4 k-points): 39 s on 4 vCPUs (Intel Xeon).", "Our DFT code, r²SCAN DFPT permittivity and Born charges with their ground state (20 atoms, 3×3×3 k-mesh): 15 min on 16 vCPUs (Intel Xeon).", "Our DFT code, r²SCAN DFPT Γ-point phonons with their ground state (20 atoms, 3×3×3 k-mesh): 24 min on 16 vCPUs (AMD EPYC).", "pydefect, finite-size charge corrections, 10 runs: 2 to 3 s each on 4 vCPUs (AMD EPYC), summing to 24 s.", "Its runs, timed or not, include those on the perfect crystal, and the semilocal search for the defect's structures."]}}